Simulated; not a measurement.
{"formula": "CaGa2Se4", "space_group": "Cccm", "property": "effective masses", "method": {"name": "r²SCAN+rVV10 without spin–orbit coupling or phonons, as the bare bands' conductivity masses, averaged over each edge's carriers at 300 K", "program": "The DFT code and BoltzTraP2 26.3.1", "known_error": "In our tests against HSE06 with spin–orbit coupling, r²SCAN's mean masses were 8% off for the electrons of 12 semiconductors and 13% off for the holes of nine, which were mostly too light."}, "notes": ["A carrier's mass is the harmonic mean over directions.", "The distance to the next band is the least at one k-point, among the states within 0.1 eV of the edge.", "Spin–orbit coupling splits a degenerate valence top, and can make the holes' density-of-states mass lighter.", "Coordinates of k are in the reciprocal axes of the conventional cell.", "The remaining notes are on the crystal's structure and ground state.", "The gap in r²SCAN+rVV10 is typically 20 to 30% too narrow, by our tests."], "values": {"electron_mass_mₑ": 0.38, "electron_masses_by_direction_mₑ": {"along a": 0.32, "along c": 0.38, "along b": 0.46}, "electron_density_of_states_mass_mₑ": 0.37, "effective_density_of_conduction_states_at_300_K_per_cm3": 5.6e+18, "conduction_bottom_at": "zone-boundary point k = (0, 1, 0)", "distance_to_the_next_conduction_band_eV": 0.89, "hole_mass_mₑ": 0.67, "hole_masses_by_direction_mₑ": {"along b": 0.41, "along c": 0.91, "along a": 1.1}, "hole_density_of_states_mass_mₑ": 1.3, "effective_density_of_valence_states_at_300_K_per_cm3": 3.9e+19, "valence_top_at": "zone-boundary point k = (0, 0, 0.5)", "distance_to_the_next_valence_band_eV": 0.0}, "structure": {"cell": {"a": 6.252, "b": 10.542, "c": 10.581}, "sites": [["Ca", "4a", 0, 0, 0.25], ["Ga", "8l", 0.0018, 0.2639, 0], ["Se", "8k", 0.25, 0.25, 0.1746], ["Se", "8l", 0.2296, 0.9236, 0]], "relaxed_in": "r²SCAN+rVV10", "starting_structure": "a calculated one from the Alexandria database"}, "ground_state": {"method": "r²SCAN+rVV10", "program": "dft", "energy_above_hull_meV_per_atom": 10, "magnetic_order": "none"}, "notes_on_the_results": {"notes": ["Two bands meet at the valence top, to within 5 meV.", "The remaining notes are on the crystal's structure and ground state.", "The crystal lies 10 meV per atom above another structure of this formula, a measured one (COD 1537523) in space group Fddd."]}, "run_times": {"this_property": ["r²SCAN+rVV10 single point with band energies, 6 runs (14 atoms, 32 k-points): from 9 s (bands at 32 k-points) to 29 s (bands at 320 k-points) on 16 vCPUs (AMD EPYC), summing to 2.1 min.", "r²SCAN+rVV10 single point with band energies (14 atoms, 32 k-points, bands at 1 k-point): 26 s on 4 vCPUs (Intel Xeon).", "BoltzTraP2, band interpolation and Boltzmann transport (14 atoms, 5 bands, 684 irreducible k-points): 17 s on 4 vCPUs (AMD EPYC).", "Together these used 36 vCPU-minutes."]}}